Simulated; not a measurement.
{"material": "amorphous Zn₇₃Al₂₇ oxide", "nominal_atomic_percent": {"Al": 12.65, "O": 53.16, "Zn": 34.19}, "how_its_cells_were_made": "The learned potential PET-MAD-S 1.6 cooled 6 melts of about 98 atoms (starting temperature 3100 to 3600 K) at 68 to 80 K/ps, with its pressure corrected to DFT's, to 45% of their starting temperature, and then to 300 K in a few ps. VASP, in r²SCAN+rVV10 without spin, then relaxed each glass's atoms and volume at 0 K. Springs kept the hot anions from pairing. So fast a quench leaves more disorder than a real glass has, and the composition may really crystallise or unmix.", "cell": "Number 1 of 6. One cell's values scatter about the glass's.", "atoms_in_the_cell": {"Al": 12, "O": 52, "Zn": 34}, "structure": {"method": "A learned potential's quench, last relaxed in r²SCAN+rVV10 by our DFT code.", "cubic_cell_side_angstrom": 10.57, "positions_angstrom": {"Al": [[3.64, 10.03, 6.54], [3.84, 9.58, 0.36], [1.79, 1.54, 5.45], [2.72, 7.73, 8.23], [8.93, 6.79, 10.41], [2.85, 7.62, 5.25], [5.72, 8.09, 6.78], [0.65, 9.85, 3.52], [8.3, 3.15, 1.94], [1.15, 0.44, 0.7], [0.07, 6.2, 7.89], [6.37, 5.73, 1.67]], "O": [[7.38, 6.59, 0.54], [7.14, 9.38, 3.0], [0.35, 1.4, 6.45], [9.62, 10.22, 4.04], [3.45, 6.17, 4.39], [3.3, 1.15, 6.24], [7.21, 0.49, 9.24], [5.63, 9.65, 0.48], [0.28, 10.54, 9.79], [3.38, 5.98, 8.67], [8.79, 8.43, 9.66], [1.28, 8.26, 4.06], [6.54, 7.82, 8.36], [8.03, 1.48, 1.38], [8.65, 3.02, 3.67], [5.12, 0.98, 3.66], [3.64, 4.05, 6.85], [5.07, 2.24, 0.6], [6.97, 8.72, 5.65], [8.46, 3.96, 6.52], [2.87, 0.47, 0.35], [6.32, 4.57, 8.82], [6.09, 6.74, 3.06], [0.66, 1.92, 1.45], [2.18, 6.24, 1.46], [3.32, 3.37, 2.33], [1.01, 7.4, 8.78], [6.13, 6.25, 6.24], [6.74, 4.02, 1.84], [8.9, 6.36, 4.3], [9.46, 4.18, 1.11], [3.66, 8.98, 2.06], [9.31, 10.14, 7.46], [5.0, 5.62, 0.53], [10.22, 7.19, 0.93], [1.92, 3.43, 10.0], [7.37, 1.14, 5.77], [5.24, 9.88, 7.2], [0.74, 4.61, 7.39], [2.07, 3.13, 4.85], [3.66, 9.21, 4.95], [5.59, 3.67, 4.55], [1.74, 0.58, 3.96], [3.36, 8.33, 9.85], [3.96, 7.63, 6.82], [2.27, 9.41, 7.46], [9.44, 2.65, 8.98], [9.35, 5.69, 9.09], [1.55, 6.74, 6.17], [0.82, 9.64, 1.77], [0.8, 4.8, 3.3], [9.48, 7.01, 6.78]], "Zn": [[6.69, 0.51, 7.43], [5.16, 2.73, 2.72], [0.28, 5.53, 1.57], [9.6, 4.6, 3.93], [0.08, 3.16, 10.49], [10.54, 7.16, 5.06], [9.11, 0.75, 9.18], [3.12, 2.47, 0.54], [4.89, 5.33, 7.47], [1.91, 7.97, 2.12], [0.2, 8.57, 10.16], [4.19, 2.75, 5.51], [6.41, 0.94, 0.42], [7.34, 3.01, 5.16], [5.57, 8.57, 2.27], [5.31, 5.63, 4.56], [8.2, 4.15, 8.58], [2.45, 4.22, 8.41], [7.63, 7.79, 4.04], [8.03, 5.83, 6.14], [2.09, 4.87, 5.76], [8.44, 0.18, 2.64], [6.96, 9.13, 9.77], [6.11, 6.41, 9.56], [9.22, 0.46, 5.74], [6.35, 10.38, 4.63], [3.58, 10.46, 3.45], [8.51, 8.41, 7.66], [3.28, 6.37, 10.54], [10.19, 3.07, 7.18], [1.45, 2.85, 2.95], [2.86, 5.14, 2.88], [0.67, 10.32, 7.79], [5.63, 3.81, 10.41]]}}, "density": {"method": "The volume that VASP's r²SCAN+rVV10 gave after the learned potential's quench.", "known_error": "It was 4% from the measured density (root mean square) in 45 oxide glasses and dense films.", "g_per_cm3": 4.75}, "thermal_conductivity": {"method": "Calculated by the harmonic theory of Allen and Feldman, in r²SCAN+rVV10 without spin, by our plane-wave PAW DFT code. That relaxed the cell's atoms again at its volume, to 0.003 eV/Å, and found its force constants by perturbation theory, at 500 eV and Γ. They were interpolated to 4×4×4 wavevectors, with the long-ranged forces of the Born charges. A mode's diffusivity sums its couplings to the others by the heat flux, and we gave that sum's delta function a Gaussian's standard deviation of 1.1 meV, which is four spacings of the lower half of the modes. The modes have Bose–Einstein statistics, and the structure is frozen at every temperature. Anharmonicity, the long free paths of sound waves, any electrons' heat and a film's interfaces are left out.", "known_error": "It usually reads low, and it failed its check on films. For about 55 bulk oxide glasses at room temperature, it gave a median 0.8 of the measured value, and 0.65 to 1.1 for eight in ten. About a quarter of those were measured as diffusivities, which we multiplied by our own heat capacities. For 19 oxide and nitride films the median was 0.8 too, but that range was 0.5 to 1.6, and it predicted the changes between one laboratory's films no better than assuming none. In–Zn and In–Ga–Zn oxides read 0.45 to 0.75, and no oxide of Hf or Zr could be checked. Other temperatures are nearly unchecked, and the cold values can be much lower still, as Si₃N₄'s was at 100 K.", "at_300_k_w_per_m_k": 0.79, "along_x_y_and_z_at_300_k_w_per_m_k": [0.835, 0.766, 0.768], "by_temperature_w_per_m_k": {"100 K": 0.451, "150 K": 0.587, "200 K": 0.68, "250 K": 0.744, "300 K": 0.79, "400 K": 0.846, "500 K": 0.877, "600 K": 0.896}}, "dielectric_response": {"method": "Perturbation theory in r²SCAN+rVV10 by our DFT code, on a shifted 2×2×2 mesh, with the ions' part from the harmonic modes at Γ. One soft mode can dominate that part in a cell.", "known_error": "These weren't themselves checked against measurements. In 356 oxide cells both constants were a median 2% above those of a method in VASP, whose static constant erred by about 25% against measured oxides. That one was 1.6 to 1.8 times too high for five of nine films with much La or Zr, and only 0.4 to 0.6 of the four highest measured constants, those of Nb₂O₅, SrTa₂O₆, LaLuO₃ and a bismuth borate.", "electronic_dielectric_constant": 3.62, "static_dielectric_constant": 12.5, "mean_born_charges_e": {"Al": 2.7, "O": -1.96, "Zn": 2.04}}, "run_times": ["r²SCAN+rVV10 relaxation, perturbation theory with a field and Allen–Feldman sums in our DFT code (98 atoms): 630 s on 16 vCPUs (AMD EPYC)."]}